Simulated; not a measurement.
{"formula": "Cs3Au2", "space_group": "Pnma", "property": "relaxed structure and formation energy", "method": {"name": "r²SCAN", "program": "our DFT code", "known_error": "On alloys and other crystals with few anions or none in our tests, it missed measured formation enthalpies by 0.05 eV per atom and volumes by 1.5% on average. Its competing phases and elements may have used any of our builds. Put on one zero, their energies agreed within 0.13 meV per atom in nine of ten, but about one magnetic run in fifty ended in another state."}, "notes": ["A learned potential took the relaxation's first steps, and DFT finished it. No distortion of lower symmetry was looked for, except any that an order of spins or orbitals brings, so the crystal may be unstable against one.", "The values with spin–orbit coupling rest on a further run, with no atom moved. All the others leave it out. In our tests on six compounds, our DFT code and VASP differed by 0.01 eV per atom on average in the coupling's effect on the formation energy.", "The hull is built from a list of measured and predicted phases of these elements, in the same method. Most of those were relaxed by a learned potential and then loosely by DFT, which in a few left the potential's cell as it was.", "In our tests the cohesive energies of 22 transition metals missed by 0.4 eV per atom on average, and a compound carries its elements' errors in proportion.", "The states at the Fermi level are averaged over about 0.1 eV.", "A label such as Cs1 counts that element's sites, in the structure's order.", "The formation energy is relative to bcc Cs and fcc Au.", "Our list of phases has no other structure of this formula, so none was compared."], "values": {"formation_energy_eV_per_atom": -0.274, "energy_above_hull_meV_per_atom": 28, "cohesive_energy_eV_per_atom": 2.05, "band_gap_eV": 0.0, "states_at_fermi_level_per_eV_per_atom": 0.83, "unenhanced_sommerfeld_coefficient_mJ_per_K2_per_mol_of_atoms": 1.96, "density_g_per_cm3": 5.42, "volume_Å3_per_atom": 48.55, "magnetic_order": "none", "formation_energy_with_spin_orbit_eV_per_atom": -0.235, "band_gap_with_spin_orbit_eV": 0.0, "states_at_fermi_level_with_spin_orbit_per_eV_per_atom": 0.85, "dimensions_of_bonding": 3, "is_polar": false, "nearest_neighbours_Å": {"Cs–Au": 3.6}, "neighbours": {"Cs1": "5 Au (2 at 3.62, 2 at 3.69 and 1 at 3.73 Å) and 6 Cs (2 at 4.45, 2 at 4.70 and 2 at 4.71 Å)", "Cs2": "5 Au (4 at 3.67 to 3.77 and 1 at 4.26 Å) and 7 Cs (1 at 4.04 and 6 at 4.56 to 4.71 Å)", "Cs3": "5 Au (2 at 3.60, 1 at 3.63 and 2 at 3.74 Å) and 5 Cs (1 at 4.04, 2 at 4.36 and 2 at 4.56 Å)", "Au1": "8 Cs (7 at 3.69 to 3.77 and 1 at 4.26 Å)", "Au2": "7 Cs at 3.60 to 3.71 Å"}, "lowest_mixture_of_other_formulas": [{"formula": "Cs5Au4", "space_group": "Pnma", "share_of_atoms": 0.9, "formation_energy_eV_per_atom": -0.335, "structure_is_by_analogy": true}, {"formula": "Cs", "share_of_atoms": 0.1}], "energy_above_that_mixture_meV_per_atom": 28}, "structure": {"cell": {"a": 14.074, "b": 5.015, "c": 13.757}, "sites": [["Cs", "4c", 0.0431, 0.25, 0.1262], ["Cs", "4c", 0.2312, 0.25, 0.8001], ["Cs", "4c", 0.3828, 0.25, 0.0492], ["Au", "4c", 0.3086, 0.25, 0.5006], ["Au", "4c", 0.4945, 0.25, 0.8117]], "relaxed_in": "r²SCAN", "before_relaxation": {"source": "a calculated one from the Alexandria database", "space_group": "Pnma", "cell": {"a": 14.249, "b": 5.07, "c": 14.129}, "sites": [["Cs", "4c", 0.0448, 0.25, 0.1285], ["Cs", "4c", 0.229, 0.25, 0.8026], ["Cs", "4c", 0.3816, 0.25, 0.0507], ["Au", "4c", 0.3112, 0.25, 0.4984], ["Au", "4c", 0.4934, 0.25, 0.814]]}}, "notes_on_the_results": {"notes": ["The relaxed crystal is itself among the listed phases, one from Alexandria.", "No lower state came from starting with parallel spins."]}, "run_times": {"relaxation_and_ground_state": ["The learned potential PET-MAD, first guess at the structure, which DFT may not use (20 atoms): 13 s on 4 vCPUs (Intel Xeon).", "Our DFT code, r²SCAN single point, 4 runs (20 atoms): from 15 s (32 k-points, light settings) to 65 s (32 k-points, spin-polarised, light settings) on 4 vCPUs (Intel Xeon 6975P-C), summing to 2.2 min.", "Our DFT code, r²SCAN relaxation (20 atoms, 40 k-points, 6 steps): 33 s on 16 vCPUs (Intel Xeon).", "Our DFT code, r²SCAN relaxation (20 atoms, 90 k-points, 2 steps): 46 s on 4 vCPUs (AMD EPYC 9R45).", "Our DFT code, r²SCAN single point with band energies (20 atoms, 48 k-points, bands at 65 k-points): 39 s on 16 vCPUs (AMD EPYC).", "Our DFT code, r²SCAN single point with density of states (20 atoms, 24 k-points, 192-point k-mesh for the density of states): 70 s on 4 vCPUs (AMD EPYC 9R45).", "Our DFT code, r²SCAN+SOC single point with density of states (20 atoms, 24 k-points, 192-point k-mesh for the density of states): 2.7 min on 16 vCPUs (Intel Xeon Platinum 8175M).", "Together these used 80 vCPU-minutes."]}}